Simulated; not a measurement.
{"formula": "SrTi(PO4)2", "space_group": "C2/m", "property": "infrared spectrum", "method": {"name": "r²SCAN, from the harmonic vibrations at Γ and the Born charges", "program": "dft", "known_error": "In our tests of r²SCAN on 200 measured infrared and Raman lines of 41 crystals, half of the frequencies were within 1.6% and nine in ten within 7%, soft ones worst, but no intensity was compared with a measurement."}, "notes": ["By symmetry, the optical modes are 9Ag + 6Bg, seen in Raman spectra alone; and 7Au + 11Bu, seen in infrared spectra alone.", "Only a few kinds of bond are examined in naming a mode's motion, so it may also stretch others.", "The lines are at their harmonic, transverse frequencies. Stability away from Γ wasn't calculated. Intensities are areas, averaged over directions and for a mole of the formula as it's written. A relative one has the largest as 100, and is null where symmetry forbids the line. Brackets give the direction of the field that is absorbed. Only the main shares of the kinetic energy are given.", "The remaining notes are on the crystal's structure and ground state.", "In a wide-gap oxide of Ti, V, Nb, Ta, Mo or W, the gap in r²SCAN is typically 0 to 15% below the measured edge of absorption, by our tests."], "caution": "Some of these results are doubtful; see the notes after them.", "structure": {"cell": {"a": 8.115, "b": 5.209, "c": 7.36, "beta": 93.5}, "sites": [["Sr", "2a", 0, 0, 0], ["Ti", "2c", 0, 0, 0.5], ["P", "4i", 0.3653, 0, 0.7183], ["O", "4i", 0.228, 0, 0.5654], ["O", "4i", 0.3053, 0, 0.908], ["O", "8j", 0.0269, 0.2581, 0.308]], "relaxed_in": "r²SCAN", "starting_structure": "a calculated one from the Materials Project"}, "values": {"infrared_active_lines": 18, "strongest_line_cm-1": 929, "its_intensity_km_per_mol": 3233, "total_intensity_km_per_mol": 14194, "highest_polar_longitudinal_frequency_cm-1": 1199, "lines": [{"frequency_cm-1": 31, "symmetry": "Au (∥ b)", "relative_intensity": 4, "raman_active": false, "kinetic_energy": "Sr 53%, O 41%"}, {"frequency_cm-1": 93, "symmetry": "Bu (⊥ b)", "relative_intensity": 1, "raman_active": false, "kinetic_energy": "Sr 72%"}, {"frequency_cm-1": 119, "symmetry": "Bg", "relative_intensity": null, "raman_active": true, "kinetic_energy": "O 100%", "motion": "turns PO₄ groups"}, {"frequency_cm-1": 136, "symmetry": "Au (∥ b)", "relative_intensity": 1, "raman_active": false, "kinetic_energy": "O 65%, Sr 18%, Ti 16%", "motion": "turns PO₄ groups"}, {"frequency_cm-1": 151, "symmetry": "Bu (⊥ b)", "relative_intensity": 7, "raman_active": false, "kinetic_energy": "Sr 50%, O 40%"}, {"frequency_cm-1": 163, "symmetry": "Ag", "relative_intensity": null, "raman_active": true, "kinetic_energy": "O 77%, P 23%", "motion": "shifts PO₄ groups"}, {"frequency_cm-1": 201, "symmetry": "Bg", "relative_intensity": null, "raman_active": true, "kinetic_energy": "O 75%, P 25%", "motion": "shifts PO₄ groups"}, {"frequency_cm-1": 204, "symmetry": "Bu (⊥ b)", "relative_intensity": 5, "raman_active": false, "kinetic_energy": "O 70%, Sr 20%", "motion": "turns PO₄ groups"}, {"frequency_cm-1": 225, "symmetry": "Ag", "relative_intensity": null, "raman_active": true, "kinetic_energy": "O 74%, P 26%", "motion": "shifts PO₄ groups"}, {"frequency_cm-1": 235, "symmetry": "Au (∥ b)", "relative_intensity": 2, "raman_active": false, "kinetic_energy": "O 98%", "motion": "turns PO₄ groups"}, {"frequency_cm-1": 258, "symmetry": "Bg", "relative_intensity": null, "raman_active": true, "kinetic_energy": "O 99%", "motion": "turns PO₄ groups"}, {"frequency_cm-1": 287, "symmetry": "Bu (⊥ b)", "relative_intensity": 49, "raman_active": false, "kinetic_energy": "Ti 68%, O 25%"}, {"frequency_cm-1": 299, "symmetry": "Au (∥ b)", "relative_intensity": 46, "raman_active": false, "kinetic_energy": "Ti 57%, O 42%"}, {"frequency_cm-1": 365, "symmetry": "Ag", "relative_intensity": null, "raman_active": true, "kinetic_energy": "O 81%, P 19%"}, {"frequency_cm-1": 399, "symmetry": "Bu (⊥ b)", "relative_intensity": 6, "raman_active": false, "kinetic_energy": "O 99%", "motion": "bends PO₄ groups"}, {"frequency_cm-1": 423, "symmetry": "Au (∥ b)", "relative_intensity": 8, "raman_active": false, "kinetic_energy": "O 96%", "motion": "bends PO₄ groups"}, {"frequency_cm-1": 431, "symmetry": "Ag", "relative_intensity": null, "raman_active": true, "kinetic_energy": "O 99%", "motion": "bends PO₄ groups"}, {"frequency_cm-1": 456, "symmetry": "Bu (⊥ b)", "relative_intensity": 23, "raman_active": false, "kinetic_energy": "Ti 65%, O 31%", "motion": "stretches Ti–O"}, {"frequency_cm-1": 461, "symmetry": "Bg", "relative_intensity": null, "raman_active": true, "kinetic_energy": "O 100%", "motion": "bends PO₄ groups"}, {"frequency_cm-1": 517, "symmetry": "Bu (⊥ b)", "relative_intensity": 10, "raman_active": false, "kinetic_energy": "O 65%, P 30%", "motion": "bends PO₄ groups"}, {"frequency_cm-1": 538, "symmetry": "Ag", "relative_intensity": null, "raman_active": true, "kinetic_energy": "O 69%, P 31%", "motion": "bends PO₄ groups"}, {"frequency_cm-1": 568, "symmetry": "Bg", "relative_intensity": null, "raman_active": true, "kinetic_energy": "O 63%, P 37%", "motion": "bends PO₄ groups"}, {"frequency_cm-1": 584, "symmetry": "Au (∥ b)", "relative_intensity": 0, "raman_active": false, "kinetic_energy": "O 61%, P 30%", "motion": "bends PO₄ groups"}, {"frequency_cm-1": 645, "symmetry": "Ag", "relative_intensity": null, "raman_active": true, "kinetic_energy": "O 77%, P 23%", "motion": "bends PO₄ groups"}, {"frequency_cm-1": 648, "symmetry": "Bu (⊥ b)", "relative_intensity": 10, "raman_active": false, "kinetic_energy": "O 60%, P 28%", "motion": "bends PO₄ groups"}, {"frequency_cm-1": 929, "symmetry": "Au (∥ b)", "relative_intensity": 100, "raman_active": false, "kinetic_energy": "O 58%, P 41%", "motion": "stretches P–O antisymmetrically"}, {"frequency_cm-1": 945, "symmetry": "Bg", "relative_intensity": null, "raman_active": true, "kinetic_energy": "O 63%, P 37%", "motion": "stretches P–O antisymmetrically"}, {"frequency_cm-1": 947, "symmetry": "Bu (⊥ b)", "relative_intensity": 84, "raman_active": false, "kinetic_energy": "O 66%, P 34%", "motion": "stretches P–O antisymmetrically"}, {"frequency_cm-1": 966, "symmetry": "Ag", "relative_intensity": null, "raman_active": true, "kinetic_energy": "O 69%, P 31%", "motion": "stretches P–O antisymmetrically"}, {"frequency_cm-1": 1016, "symmetry": "Bu (⊥ b)", "relative_intensity": 34, "raman_active": false, "kinetic_energy": "O 93%", "motion": "stretches P–O"}, {"frequency_cm-1": 1041, "symmetry": "Ag", "relative_intensity": null, "raman_active": true, "kinetic_energy": "O 96%", "motion": "stretches P–O"}, {"frequency_cm-1": 1111, "symmetry": "Bu (⊥ b)", "relative_intensity": 48, "raman_active": false, "kinetic_energy": "O 59%, P 41%", "motion": "stretches P–O antisymmetrically"}, {"frequency_cm-1": 1196, "symmetry": "Ag", "relative_intensity": null, "raman_active": true, "kinetic_energy": "O 58%, P 42%", "motion": "stretches P–O antisymmetrically"}]}, "ground_state": {"method": "r²SCAN", "program": "dft", "energy_above_hull_meV_per_atom": 0, "magnetic_order": "none"}, "notes_on_the_results": {"notes": ["The second strongest line, at 947 cm⁻¹, is 84% as strong as the strongest, so a small error could make them change places.", "The Born charges, as means over directions and each element's atoms, are 2.63 for Sr, 5.47 for Ti, 4.26 for P and −2.08 for O. A line's dipole needn't follow from the mean Born charges, since their principal values run from 4.40 to 6.35 for Ti and from −4.44 to −0.97 for O.", "The polar mode at 31 cm⁻¹ is so soft that a small error in the forces would move it far."]}, "run_times": {"this_property": ["r²SCAN DFPT Γ-point phonons, permittivity and Born charges with their ground state (12 atoms, 64 k-points, further k-points of its own for the field's response): 13 s on 16 vCPUs (AMD EPYC)."]}}